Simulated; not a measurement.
{"formula": "NiAsO2", "space_group": "P1", "property": "magnetic ground state among collinear orders", "method": {"name": "r²SCAN+U (U = 2.4 eV on Ni)", "program": "dft", "known_error": "On oxides and halides with a U in our tests, it told rightly whether a magnet has a net moment or is an antiferromagnet in 158 of 184, missed measured ordered moments by 0.3 μB on average, and gave an order to 10 of 11 that really have none. Its competing phases and elements may have used any of our builds. Put on one zero, their energies agreed within 0.13 meV per atom in nine of ten, but about one magnetic run in fifty ended in another state."}, "notes": ["The moments are spins alone, and a site's is that within a sphere whose radius is about 0.4 of its atom's shortest bond.", "A label such as Ni1 counts that element's sites, in the structure's order.", "In our tests on oxides of divalent Mn or Ni, the gap in r²SCAN with a U was mostly too narrow, by up to 1.8 eV."], "caution": "Some of these results are doubtful; see the notes after them.", "values": {"magnetic_order": "antiferromagnetic", "kind_of_order_is_decided_in_this_method": true, "net_moment_μB_per_formula_unit": 0.0, "site_moments_μB": {"Ni1": [1.62, -1.62], "Ni2": [1.28, -1.28], "O2": [0.06, -0.06]}, "list_of_orders": [{"order": "the ground state's order (spins opposed in none of the Ni1–Ni2 pairs at 2.96 Å, all at 3.51 Å, all at 3.81 Å and all of the Ni1–Ni1 pairs at 4.03 Å)", "energy_meV_per_magnetic_atom": -110}, {"order": "spins opposed in none of the Ni1–Ni2 pairs at 2.96 Å, all at 3.51 Å, none at 3.81 Å and all of the Ni1–Ni1 pairs at 4.03 Å", "energy_meV_per_magnetic_atom": -107}, {"order": "spins opposed in none of the Ni1–Ni2 pairs at 2.96 Å, none at 3.51 Å, all at 3.81 Å and all of the Ni1–Ni1 pairs at 4.03 Å", "energy_meV_per_magnetic_atom": -106}, {"order": "parallel spins", "energy_meV_per_magnetic_atom": 0}]}, "structure": {"cell": {"a": 4.069, "b": 5.091, "c": 5.812, "alpha": 69.85, "beta": 79.7, "gamma": 72.17}, "sites": [["Ni", "1a", 0, 0, 0], ["Ni", "1a", 0.1866, 0.7182, 0.6181], ["As", "1a", 0.6544, 0.6695, 0.8609], ["As", "1a", 0.7716, 0.4344, 0.4213], ["O", "1a", 0.0171, 0.6911, 0.3243], ["O", "1a", 0.0682, 0.1368, 0.598], ["O", "1a", 0.5191, 0.9558, 0.9856], ["O", "1a", 0.8015, 0.3508, 0.1308]], "relaxed_in": "r²SCAN+U (U = 2.4 eV on Ni)", "starting_structure": "a calculated one from the Alexandria database"}, "ground_state": {"method": "r²SCAN+U", "program": "dft", "energy_above_hull_meV_per_atom": 273}, "notes_on_the_results": {"notes": ["By their coarse meshes of k-points, the list's energies can be several meV off.", "Spins are parallel out to 2.91 Å, and opposed in all of the Ni1–Ni2 pairs at 3.51 Å and in all at 3.79 Å. The spins form alternating (1 −1 1) layers, 2.3 Å apart. The pairs that O bridges at over 140° are Ni–O–Ni at 4.07 Å (166°), all opposed.", "This is the lowest state found from 23 collinear starts. The list's distances and energies, per Ni, are from rougher runs with fewer k-points, on the structure relaxed from parallel spins. With the two compared states relaxed and with the full k-points, this state lies 120 meV per Ni below parallel spins. The list leaves out further states, from −106 up. In the list, the state at 0 is a metal."]}}